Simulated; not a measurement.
{"formula": "Sc3NiPt2", "space_group": "P4/mmm", "property": "orbital make-up of the electronic states", "method": {"name": "r²SCAN, with Löwdin's projections of the states", "program": "our DFT code", "known_error": "In our tests on 61 crystals, our DFT code and VASP agreed within 0.05 eV on a centre and 1 point on a share nine times in ten, but another choice of orbitals often changes a share by 10 to 60% of itself, and typically moves a centre by 0.1 eV, or by 0.3 for an early metal's d and 0.7 for a metal's p."}, "notes": ["Our DFT code projects the states on free atoms' orbitals, made orthogonal by Löwdin's method, and our own script averages over energy, so counts and shares are approximate.", "A shell's centre is the mean energy of the middle 80% of its filled states, over all its element's atoms, and its marks are the means around their 10% and 90% points. Its count includes its share of the bonds, so a formally empty shell has one too.", "Energies are from the Fermi level, and states are counted down to −12 eV, or −17 for Sc 3d. A shell may have gaps between its marks, so its centre is a mean and needn't be a level. Weight in a distant band can pull a mark far out, and the centre too.", "Densities of states are of both spins, and are converged to about 5%, except beside narrow peaks and in dips. Those at the Fermi level are averaged over about 0.1 eV, so beside a steep edge they take in its tail.", "The rest of the states lies in shells that aren't named, such as most elements' outer s, or in no orbital, as between the atoms. Most metals' empty p shells aren't projected on, so their neighbours' counts and shares take in part of that weight.", "The d shell of Sc is wide enough to take in part of the neighbours' states, so its weight in the filled states and at the Fermi level can be too high.", "These states are calculated without spin–orbit coupling, which would split Pt 5d."], "caution": "The crystal's structure or ground state is in some doubt; see the notes after the results.", "values": {"filled_shells": {"Sc 3d": {"electrons_per_atom": 1.9, "centre_eV": -2.76, "lower_mark_eV": -5.0, "upper_mark_eV": -0.4}, "Ni 3d": {"electrons_per_atom": 8.9, "centre_eV": -2.04, "lower_mark_eV": -2.8, "upper_mark_eV": -1.2}, "Pt 5d": {"electrons_per_atom": 9.0, "centre_eV": -3.88, "lower_mark_eV": -5.0, "upper_mark_eV": -2.4}}, "states_at_the_fermi_level_per_eV_per_atom": 0.58, "mean_states_per_eV_per_atom_in_ranges_from_the_fermi_level": {"−1.5 to 0 eV": 0.49, "−0.3 to 0 eV": 0.54, "0 to 0.3 eV": 0.66, "0 to 1.5 eV": 0.97}, "shares_at_the_fermi_level_percent": {"Sc 3d": 44, "Ni 3d": 15, "Pt 5d": 13, "the rest": 28}, "states_at_the_fermi_level_per_eV_per_atom_of_its_element": {"Sc 3d": 0.5, "Ni 3d": 0.51, "Pt 5d": 0.23}}, "structure": {"cell": {"a": 3.254, "c": 9.65}, "sites": [["Sc", "1a", 0, 0, 0], ["Sc", "2g", 0, 0, 0.3414], ["Ni", "1d", 0.5, 0.5, 0.5], ["Pt", "2h", 0.5, 0.5, 0.1703]], "relaxed_in": "r²SCAN", "starting_structure": "a calculated one from the Alexandria database"}, "ground_state": {"method": "r²SCAN", "program": "our DFT code", "energy_above_hull_meV_per_atom": 16, "magnetic_order": "none"}, "notes_on_the_results": {"notes": ["Within 1.5 eV of the Fermi level the density of states, per eV and atom and averaged over about 0.1 eV, is highest (1.41) at +1.30 eV. Within 1.5 eV of the Fermi level it is lowest (0.32) at −1.00 eV.", "The remaining notes are on the crystal's structure and ground state.", "Another structure of this formula, one from Alexandria in space group P-3m1, lies 12 meV per atom below the crystal."]}, "run_times": {"this_property": ["Our DFT code, r²SCAN single point with density of states (6 atoms, 484 k-points, 2,800-point k-mesh for the density of states): 32 s on 4 vCPUs (Intel Xeon)."]}}